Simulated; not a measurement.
{"formula": "VMnPtGa", "space_group": "F-43m", "property": "orbital make-up of the electronic states", "method": {"name": "r²SCAN, with Löwdin's projections of the states", "program": "our DFT code", "known_error": "In our tests on 61 crystals, our DFT code and VASP agreed within 0.05 eV on a centre and 1 point on a share nine times in ten, but another choice of orbitals often changes a share by 10 to 60% of itself, and typically moves a centre by 0.1 eV, or by 0.3 for an early metal's d and 0.7 for a metal's p."}, "notes": ["Our DFT code projects the states on free atoms' orbitals, made orthogonal by Löwdin's method, and our own script averages over energy, so counts and shares are approximate.", "A shell's centre is the mean energy of the middle 80% of its filled states, over all its element's atoms, and its marks are the means around their 10% and 90% points. Its count includes its share of the bonds, so a formally empty shell has one too.", "Energies are from the Fermi level, and states are counted down to −12 eV, or −17 for V 3d, Ga 4s and Ga 4p. A shell may have gaps between its marks, so its centre is a mean and needn't be a level. Weight in a distant band can pull a mark far out, and the centre too.", "Densities of states are of both spins, and are converged to about 5%, except beside narrow peaks and in dips. Those at the Fermi level are averaged over about 0.1 eV, so beside a steep edge they take in its tail.", "The rest of the states lies in shells that aren't named, such as most elements' outer s, or in no orbital, as between the atoms. Most metals' empty p shells aren't projected on, so their neighbours' counts and shares take in part of that weight.", "These states are calculated without spin–orbit coupling, which would split Pt 5d.", "The remaining notes are on the crystal's structure and ground state.", "r²SCAN can give a metal moments that are too large, or that the real one lacks, and can choose the wrong order."], "structure": {"cell": {"a": 6.126}, "sites": [["V", "4a", 0, 0, 0], ["Mn", "4c", 0.25, 0.25, 0.25], ["Pt", "4b", 0.5, 0.5, 0.5], ["Ga", "4d", 0.75, 0.75, 0.75]], "relaxed_in": "r²SCAN", "starting_structure": "a calculated one from the Alexandria database"}, "values": {"filled_shells": {"V 3d": {"electrons_per_atom": 4.0, "centre_eV": -1.51, "lower_mark_eV": -4.5, "upper_mark_eV": -0.5}, "Mn 3d": {"electrons_per_atom": 5.6, "centre_eV": -2.64, "lower_mark_eV": -4.7, "upper_mark_eV": -1.1}, "Pt 5d": {"electrons_per_atom": 9.0, "centre_eV": -4.02, "lower_mark_eV": -5.5, "upper_mark_eV": -1.8}, "Ga 4s": {"electrons_per_atom": 1.3, "centre_eV": -7.3, "lower_mark_eV": -9.3, "upper_mark_eV": -2.0}, "Ga 4p": {"electrons_per_atom": 2.7, "centre_eV": -3.68, "lower_mark_eV": -6.4, "upper_mark_eV": -0.8}}, "states_at_the_fermi_level_per_eV_per_atom": 0.33, "mean_states_per_eV_per_atom_in_ranges_from_the_fermi_level": {"−1.5 to 0 eV": 0.79, "−0.3 to 0 eV": 0.38, "0 to 0.3 eV": 0.31, "0 to 1.5 eV": 0.32}, "shares_at_the_fermi_level_percent": {"V 3d": 35, "Ga 4p": 20, "Mn 3d": 18, "Pt 5d": 11, "Ga 4s": 3, "the rest": 12}, "states_at_the_fermi_level_per_eV_per_atom_of_its_element": {"V 3d": 0.47, "Mn 3d": 0.24, "Pt 5d": 0.15, "Ga 4s": 0.033, "Ga 4p": 0.27}}, "ground_state": {"method": "r²SCAN", "program": "our DFT code", "energy_above_hull_meV_per_atom": 0, "magnetic_order": "ferrimagnetic"}, "notes_on_the_results": {"notes": ["Within 1.5 eV of the Fermi level the density of states, per eV and atom and averaged over about 0.1 eV, is highest (1.38) at −1.00 eV. It stays above half of that from −1.23 to −0.48 eV. Within 1.5 eV of the Fermi level it is lowest (0.11) at +0.90 eV."]}, "run_times": {"this_property": ["Our DFT code, r²SCAN single point with density of states (4 atoms, 10×10×10 k-mesh, 19×19×19 k-mesh for the density of states, spin-polarised): 44 s on 4 vCPUs (AMD EPYC)."]}}